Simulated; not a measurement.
{"formula": "Bi2ZnB2O7", "space_group": "Pba2", "property": "relaxed structure and ground state", "method": {"name": "PBEsol", "program": "dft", "in_general": "The crystal is relaxed with density functional theory in a plane-wave PAW code, using PBEsol, a GGA functional, with spin. DFT starts from a learned potential's guess (PET-MAD or PET-OMat) where that lies near the starting structure, and from the starting structure too where the guess goes far. A few collinear magnetic orders are tried wherever a moment survives, and the relaxation keeps the starting symmetry unless such an order lowers it. All this is at 0 K, for perfectly ordered crystals, without zero-point energy, spin–orbit coupling, a Hubbard U or long-range dispersion forces.", "caveats": ["Spin–orbit coupling, which is left out, may narrow this gap. In our tests on 266 insulators with bismuth, pooled over methods from PBE and r²SCAN to hybrids and G₀W₀, it took 0.45 eV off the gap in the median, and up to 1.7."]}, "structure": {"cell": {"a": 10.795, "b": 10.949, "c": 4.895}, "sites": [["Bi", "4c", 0.0139, 0.1854, 0], ["Bi", "4c", 0.1784, 0.5299, -0.0041], ["Zn", "4c", 0.2414, 0.2578, 0.5095], ["B", "4c", 0.0139, 0.628, 0.4524], ["B", "4c", 0.1164, 0.9791, 0.5001], ["O", "2a", 0, 0, 0.6252], ["O", "2b", 0, 0.5, 0.3601], ["O", "4c", 0.02, 0.6406, 0.7495], ["O", "4c", 0.0883, 0.2985, 0.3281], ["O", "4c", 0.1289, 0.6744, 0.3094], ["O", "4c", 0.135, 0.0197, 0.2414], ["O", "4c", 0.1979, 0.9136, 0.6524], ["O", "4c", 0.1994, 0.1717, 0.8389]], "relaxed_in": "PBEsol", "starting_structure": "a measured one from the Crystallography Open Database", "before_relaxation": {"space_group": "Pba2", "cell": {"a": 10.823, "b": 11.016, "c": 4.884}, "sites": [["Bi", "4c", 0.0155, 0.1881, 0], ["Bi", "4c", 0.1813, 0.5331, 0.002], ["Zn", "4c", 0.2403, 0.2593, 0.5101], ["B", "4c", 0.0143, 0.626, 0.4534], ["B", "4c", 0.1162, 0.9792, 0.4934], ["O", "2a", 0, 0, 0.6204], ["O", "2b", 0, 0.5, 0.3654], ["O", "4c", 0.0214, 0.6423, 0.7556], ["O", "4c", 0.0863, 0.3003, 0.3263], ["O", "4c", 0.1303, 0.672, 0.3135], ["O", "4c", 0.1362, 0.0229, 0.2442], ["O", "4c", 0.1957, 0.912, 0.6478], ["O", "4c", 0.1997, 0.1749, 0.8457]]}}, "values": {"volume_Å3_per_atom": 12.05, "density_g_per_cm3": 7.08, "formation_energy_eV_per_atom": -1.85, "band_gap_eV": 2.43, "least_direct_gap_eV": 2.61, "magnetic_order": "none"}, "measured": ["Measured at an unlisted temperature: a = 10.823 Å, b = 11.016 Å and c = 4.884 Å (Li et al., Crystal Growth & Design, 2009; COD 4509555). The relaxed volume is 0.6% smaller. In the measured cell, the relaxed fractional coordinates put every atom within 0.06 Å of its measured place."], "notes_on_the_results": {"notes": ["Relaxed Bi₂ZnB₂O₇: space group Pba2, 48 atoms in the primitive cell, 12.05 Å³ per atom, 7.08 g/cm³", "Neighbours: Bi1 has 8 O at 2.16 to 3.05 Å [2 more O at 3.61 to 3.68 Å]. Bi2 has 6 O at 2.18 to 2.64 Å [2 more O at 3.09 to 3.16 Å]. Zn has 4 O at 1.92 to 1.96 Å [ZnO₄ tetrahedron, angles 102 to 120°]. B1 has 4 O at 1.46 to 1.51 Å. B2 has 3 O (2 at 1.36 and 1 at 1.42 Å). O1 and O2 have 2 B at 1.42 to 1.48 Å (129 to 144° apart) and 2 Bi at 2.64 to 2.74 Å. O3 has 1 B at 1.46 Å and 2 Bi at 2.30 and 2.42 Å. O4 has 1 B at 1.50 Å, 1 Zn at 1.93 Å (B–O–Zn 125°) and 1 Bi at 2.18 Å. O5 has 1 B at 1.51 Å, 1 Zn at 1.94 Å (B–O–Zn 121°) and 2 Bi at 2.27 and 2.65 Å. O6 has 1 B at 1.36 Å and 3 Bi (1 at 2.35, 1 at 2.53 and 1 at 3.00 Å). O7 has 1 B at 1.36 Å, 1 Zn at 1.96 Å (B–O–Zn 119°) and 1 Bi at 2.50 Å. O8 has 1 Zn at 1.92 Å and 2 Bi at 2.16 and 2.18 Å. The shortest Bi–B distance is 3.03 Å, Bi–Zn 3.53 Å and Bi–Bi 3.73 Å.", "Formation energy: −1.850 eV per atom, from rhombohedral Bi (space group R-3m), hcp Zn (space group P6_3/mmc), α-rhombohedral B (space group R-3m) and O₂ molecules.", "Magnetism: no moments survive from a start with parallel spins.", "Band gap (PBEsol): 2.43 eV, indirect, from a point near k = (0.17, 0, 0) to the zone-boundary point k = (0, 0, 0.5). The least direct gap is 2.61 eV, at the zone-boundary point k = (0, 0, 0.5). Spin–orbit coupling, which is left out, may narrow this gap. In our tests on 266 insulators with bismuth, pooled over methods from PBE and r²SCAN to hybrids and G₀W₀, it took 0.45 eV off the gap in the median, and up to 1.7. Here k is in the reciprocal axes of the conventional cell."]}, "run_times": {"this_calculation": ["The learned potential PET-MAD, first guess at the structure, which DFT may not use (48 atoms): 22 s on 4 vCPUs (AMD EPYC).", "PBEsol single point (48 atoms, 16 k-points, spin-polarised): 1.9 min on 4 vCPUs (AMD EPYC).", "PBEsol single point (48 atoms, 72 k-points): 35 s on 16 vCPUs (Intel Xeon).", "PBEsol relaxation (48 atoms, 16 k-points, 10 steps): 2.4 min on 16 vCPUs (Intel Xeon).", "PBEsol single point with band energies, 2 runs (48 atoms, 24 k-points): 21 s (bands at 16 k-points) and 75 s (bands at 54 k-points) on 16 vCPUs (AMD EPYC).", "PBEsol single point with band energies (48 atoms, 24 k-points, bands at 7 k-points): 58 s on 4 vCPUs (AMD EPYC).", "Together these used 86 vCPU-minutes."]}}